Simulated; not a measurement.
{"formula": "RbTlRuBr6", "space_group": "P312", "property": "Mössbauer parameters", "of": {"nucleus": "99Ru"}, "method": {"name": "r²SCAN+rVV10", "program": "dft", "known_error": "In our tests its isomer shifts missed 11 measured ones by 0.06 mm/s on average, of a range of 1.9."}, "notes": ["The parameters are for atoms at rest. Velocities are for the γ ray of 89.4 keV. The coupling is eQVzz, for the excited level's tabulated quadrupole moment Q of +231 mb (Stone, IAEA, INDC(NDS)-0833, 2021).", "The isomer shift is against Ru metal, from the density at the nucleus by a straight line that is fitted to the measured shifts of 11 sites. Four of those are complex ions, which we calculated in salts of our own choice. We haven't compared this nucleus's calculated couplings with measured ones.", "Spin–orbit coupling is left out, which can move the gradients at and beside Tl. In our tests it moved some heavy elements' by next to nothing, and Bi's in Bi₂Se₃ by over half."], "caution": "The crystal's structure or ground state is in some doubt; see the notes after the results.", "values": {"sites": {"Ru": {"isomer_shift_mm_per_s": -0.76, "quadrupole_coupling_mm_per_s": 0.02, "Vzz_1e21_V_per_m2": 0.23, "asymmetry": 0, "Vzz_axis": "along c"}}}, "structure": {"cell": {"a": 7.025, "c": 7.272}, "sites": [["Rb", "1a", 0, 0, 0], ["Tl", "1d", "1/3", "2/3", 0.5], ["Ru", "1f", "2/3", "1/3", 0.5], ["Br", "6l", 0.3806, 0.0393, 0.6993]], "relaxed_in": "r²SCAN+rVV10", "starting_structure": "a calculated one from the Alexandria database"}, "ground_state": {"method": "r²SCAN+rVV10", "program": "dft", "energy_above_hull_meV_per_atom": 92, "magnetic_order": "none"}, "notes_on_the_results": {"notes": ["By Löwdin's projections, Ru's d orbitals hold 7.09 electrons, and dxy + dx²−y² − (dxz + dyz)/2 − dz² is 0.00, with z along the axis of Vzz. These counts move charge from anions to cations, so they compare only between sites with like neighbours, and to about 0.03 electron. A positive imbalance makes Vzz more positive, but uneven p orbitals, which aren't counted, often outweigh it.", "The remaining notes are on the crystal's structure and ground state.", "At its size, the gap in r²SCAN+rVV10 is typically 20 to 40% too narrow, by our tests, and can be under half the real one."]}, "run_times": {"this_property": ["r²SCAN+rVV10 single point with electric field gradients (9 atoms, 150 k-points): 40 s on 4 vCPUs (Intel Xeon).", "r²SCAN+rVV10 single point (9 atoms, 150 k-points): 20 s on 4 vCPUs (AMD EPYC).", "Together these used 4.0 vCPU-minutes."]}}